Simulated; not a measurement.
{"formula": "BaZr(IO3)6", "space_group": "P-1", "property": "spin–orbit splittings at the band edges", "method": {"name": "r²SCAN with spin–orbit coupling", "program": "dft", "known_error": "In our tests on 11 semiconductors with no atom heavier than tellurium, r²SCAN's split-off energies were typically 5% under the measured ones (in Carrier and Wei, arXiv:cond-mat/0403409), while its gaps are usually too narrow, and its spin splittings have had only one test against measurement (Sakano et al., arXiv:1205.3005)."}, "notes": ["The bands, and so the gap, were made self-consistent with spin–orbit coupling, with no atom moved.", "The crystal has an inversion, which with time reversal keeps every level twofold, so no band's spins are split.", "Coordinates of k are in the reciprocal axes of the conventional cell.", "The remaining notes are on the crystal's structure and ground state.", "The gap in r²SCAN is typically 20 to 30% too narrow, by our tests."], "values": {"r²SCAN_gap_without_the_coupling_eV": 3.85, "r²SCAN_gap_with_the_coupling_eV": 3.8, "valence_top_at": "near k = (0, 0.17, −0.17)", "conduction_bottom_at": "near k = (0.15, −0.5, 0.44)", "valence_spin_splitting_meV": 0, "valence_spin_splitting_coefficient_α_eV_Å": 0, "conduction_spin_splitting_meV": 0, "conduction_spin_splitting_coefficient_α_eV_Å": 0}, "structure": {"cell": {"a": 7.807, "b": 7.81, "c": 14.816, "alpha": 90.86, "beta": 103.24, "gamma": 91.25}, "sites": [["Ba", "2i", 0.1866, 0.0519, 0.3957], ["Zr", "2i", 0.388, 0.4887, 0.8105], ["I", "2i", 0.0328, 0.5323, 0.3464], ["I", "2i", 0.153, 0.1043, 0.8438], ["I", "2i", 0.2168, 0.2446, 0.1289], ["I", "2i", 0.3087, 0.7439, 0.0175], ["I", "2i", 0.3361, 0.8463, 0.6516], ["I", "2i", 0.4666, 0.3347, 0.5796], ["O", "2i", 0.0783, 0.7448, 0.0109], ["O", "2i", 0.1066, 0.4092, 0.7665], ["O", "2i", 0.1198, 0.0516, 0.7216], ["O", "2i", 0.1466, 0.8731, 0.5573], ["O", "2i", 0.1473, 0.3607, 0.3076], ["O", "2i", 0.1748, 0.0583, 0.1924], ["O", "2i", 0.1942, 0.7053, 0.3543], ["O", "2i", 0.2382, 0.3486, 0.5197], ["O", "2i", 0.2445, 0.6577, 0.7013], ["O", "2i", 0.2538, 0.9035, 0.881], ["O", "2i", 0.2812, 0.1431, 0.033], ["O", "2i", 0.319, 0.584, 0.9269], ["O", "2i", 0.3599, 0.2312, 0.8582], ["O", "2i", 0.358, 0.5768, 0.1083], ["O", "2i", 0.4458, 0.3576, 0.6989], ["O", "2i", 0.4433, 0.2935, 0.1988], ["O", "2i", 0.4817, 0.1038, 0.5796], ["O", "2i", 0.4784, 0.7324, 0.5912]], "relaxed_in": "r²SCAN", "starting_structure": "a measured one from the Crystallography Open Database"}, "ground_state": {"method": "r²SCAN", "program": "dft", "energy_above_hull_meV_per_atom": 0, "magnetic_order": "none"}, "notes_on_the_results": {"notes": ["Without the coupling, neither edge is a threefold level that lies clear of the other bands, so no split-off energy is given."]}, "run_times": {"this_property": ["r²SCAN+SOC single point with band energies (52 atoms, 12 k-points, with a search for the band edges over many further k-points): 2.0 min on 16 vCPUs (Intel Xeon)."]}}